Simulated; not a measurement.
{"formula": "SnGeSi2", "space_group": "I-42d", "property": "large polarons", "method": {"name": "r²SCAN, by Fröhlich's model and Feynman's solution of it, from the band masses, the Born charges and the vibrations at Γ", "program": "dft", "known_error": "In our tests on six simple semiconductors and halides, the electrons' coupling lay within 20% of the value that follows from measurements in five (listed by Devreese, arXiv:cond-mat/0004497) and was half of it in CuCl (whose measured phonon we took from memory), and holes, edges of d or f bands and compounds of Pb, Bi or Po weren't tested."}, "notes": ["Spin–orbit coupling is left out. Where an edge is made of the levels of Sn, other than s levels, it can change that carrier's mass severalfold, and the other values change with the mass.", "Masses are in electron masses, at the polar phonons' energy from each band edge, and α is the Fröhlich coupling. The model leaves out short-range forces, which can trap a carrier whatever its α.", "Here k is in the reciprocal vectors of the cell that is given."], "caution": "Some of these results are doubtful; see the notes after them.", "structure": {"cell": {"a": 5.788, "c": 11.509}, "sites": [["Sn", "4a", 0, 0, 0], ["Ge", "4b", 0, 0, 0.5], ["Si", "8d", 0.2765, 0.25, 0.125]], "relaxed_in": "r²SCAN", "starting_structure": "a calculated one from the Alexandria database"}, "values": {"electron_frohlich_coupling": 0.007, "electron_polaron_binding_meV": 0.19, "electron_polaron_mass_m_e": 0.26, "hole_frohlich_coupling": 0.007, "hole_polaron_binding_meV": 0.18, "hole_polaron_mass_m_e": 0.27, "mean_longitudinal_polar_phonon_meV": 26}, "ground_state": {"method": "r²SCAN", "program": "dft", "energy_above_hull_meV_per_atom": 99, "magnetic_order": "none"}, "notes_on_the_results": {"notes": ["ε∞ is 14.19 and ε₀ is 14.3, and 1/ε∞ − 1/ε₀, as a mean over directions, is 0.000550. The longitudinal polar modes that screen most lie between 14 and 48 meV. One mean stands for them only roughly.", "Electrons, at a point near k = (0, 0, 0.36): the conductivity mass is 0.26, and α uses ⟨√m⟩² = 0.29. Summed over the polar modes, α is 0.01, and with a mean phonon of 25 meV the length √(ħ/2mω) is 22.6 Å. The polaron is bound by 0.19 meV, and its mass is 0.26. By direction and band, the masses run from about 0.19 to 0.92 or more, so one mass stands for them only roughly. Another valley at a point near k = (0.19, 0, 1), 0.08 eV further from the gap, is left out.", "Holes, at Γ: the conductivity mass is 0.27, and α uses ⟨√m⟩² = 0.29, over 3 bands. Summed over the polar modes, α is 0.01, and with a mean phonon of 26 meV the length √(ħ/2mω) is 22.4 Å. The polaron is bound by 0.18 meV, and its mass is 0.27. By direction and band, the masses run from about 0.057 to 1.3 or more, so one mass stands for them only roughly.", "Each band within 0.12 eV of an edge is calculated out to 0.4 Å⁻¹ from it, and interpolated smoothly between the calculated directions. The conductivity mass is from the carriers' mean squared speed in those bands, by Boltzmann's weights. Their kT is set to two fifths of the phonons' energy, so that a parabolic band's current would be carried at that energy.", "For the coupling and the range of masses, a band is taken as a parabola in each direction, which understates α and the polaron's mass where it flattens further out. Where it doesn't reach the phonons' energy, the parabola is fitted where it comes nearest to that, and is rough. In the coupling, a split-off band counts by its Boltzmann factor at 300 K, or is left out if it's over 0.04 eV away and flat in some direction. A polaron's mass is the conductivity mass times the factor that Feynman's whole solution gives for the ellipsoid that best fits its band.", "With so narrow a calculated gap, ε∞ and a light band's mass can be far off, and the polarons' values with them.", "The remaining notes are on the crystal's structure and ground state.", "At its size, the gap in r²SCAN is typically 20 to 40% too narrow, by our tests, and can be under half the real one."]}, "run_times": {"this_property": ["r²SCAN DFPT Γ-point phonons, permittivity and Born charges with their ground state (8 atoms, 147 k-points, 10×10×10 k-mesh for the density and further k-points of its own for the field's response): 1.7 min on 16 vCPUs (AMD EPYC).", "r²SCAN single point with band energies, 6 runs (8 atoms, 147 k-points): from 7 s (bands at 1 k-point) to 14 s (bands at 49 k-points) on 4 vCPUs (AMD EPYC), summing to 62 s.", "Together these used 32 vCPU-minutes."]}}